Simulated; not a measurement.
{"formula": "Bi2MgS4", "space_group": "Fd-3m", "property": "band gap", "method": {"name": "HSE06, without phonons or spin–orbit coupling, but for the values that name the coupling", "program": "dft", "known_error": "In our tests on 56 compounds of Tl, Pb or Bi, HSE06 without spin–orbit coupling missed the measured gap by 0.5 eV on average, and was usually too wide."}, "notes": ["HSE06's band edges were sought on its k-mesh, at points where the ground state's bands lie at or near their edges, and where its own levels pointed to a narrower gap. So a place that symmetry doesn't fix is usually taken from those bands, and is only rough.", "The change that spin–orbit coupling makes to the gap is from HSE06 made self-consistent with it.", "In our tests on 16 gaps under 4 eV, HSE06 with the coupling was 0.2 eV narrower than measured on average, and it can be 1 eV narrower in an ionic crystal.", "Coordinates of k are in the reciprocal axes of the conventional cell."], "caution": "The crystal's structure or ground state is in some doubt; see the notes after the results.", "values": {"band_gap_eV": 2.28, "gap_type": "indirect", "valence_top_at": "X", "conduction_bottom_at": "Γ", "least_direct_gap_eV": 2.87, "least_direct_gap_at": "near k = (0.44, 0.44, 0.44)", "band_gap_with_spin_orbit_eV": 1.78, "least_direct_gap_with_spin_orbit_eV": 2.3}, "structure": {"origin_choice": 2, "cell": {"a": 11.312}, "sites": [["Bi", "16c", 0, 0, 0], ["Mg", "8b", 0.375, 0.375, 0.375], ["S", "32e", 0.2484, 0.2484, 0.2484]], "relaxed_in": "r²SCAN+rVV10", "starting_structure": "a calculated one, made by putting other elements into a structure from the Materials Project or the Crystallography Open Database and relaxing it with the learned potential PET-OMat"}, "ground_state": {"method": "r²SCAN+rVV10", "program": "dft", "energy_above_hull_meV_per_atom": 63, "band_gap_eV": 1.98, "band_gap_with_spin_orbit_eV": 1.44, "magnetic_order": "none"}, "notes_on_the_results": {"notes": ["The remaining notes are on the crystal's structure and ground state.", "Another structure of this formula, one from OQMD in space group C2/m, lies 63 meV per atom below the crystal."]}, "run_times": {"this_property": ["HSE06 single point with band energies, 3 runs (14 atoms): from 11 s (3×3×3 k-mesh, bands at 1 k-point) to 16 s (3×3×3 k-mesh, bands at 4 k-points) on 16 vCPUs (AMD EPYC), summing to 40 s.", "HSE06+SOC single point with band energies (14 atoms, 16 k-points, bands at 1 k-point): 37 s on 32 vCPUs (AMD EPYC).", "Together these used 30 vCPU-minutes."]}}